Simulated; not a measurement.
{"formula": "Sr2BrCl3", "space_group": "Amm2", "property": "Bader charges", "method": {"name": "r²SCAN+rVV10, with Bader's analysis of the density", "program": "our DFT code", "known_error": "In our tests on over 100 crystals, our DFT code's and VASP's mean charges of an element differed by 0.01 e in the median, and by about 0.3 e at most, in perchlorates, where our DFT code's match a calculation with all the electrons."}, "notes": ["A Bader charge is not an oxidation state: in a salt it's usually smaller, and in an alloy it also counts how the atoms share the space.", "Our own script averages the atoms' charges, and gives any maximum of the density on a bond between two like atoms of a non-metal or metalloid to those atoms.", "The remaining notes are on the crystal's structure and ground state.", "The gap of a halide in r²SCAN+rVV10 is typically 25 to 35% too narrow, by our tests."], "values": {"mean_charges_e": {"Sr": 1.63, "Br": -0.8, "Cl": -0.82}, "mean_basin_volumes_Å3": {"Sr": 19.2, "Br": 46.0, "Cl": 38.8}}, "structure": {"cell": {"a": 4.507, "b": 9.364, "c": 9.741}, "sites": [["Sr", "2a", 0, 0, 0], ["Sr", "2b", 0.5, 0, 0.4812], ["Br", "2a", 0, 0, 0.6898], ["Cl", "2a", 0, 0, 0.2958], ["Cl", "4e", 0.5, 0.1941, 0.9983]], "relaxed_in": "r²SCAN+rVV10", "starting_structure": "a calculated one from the Alexandria database"}, "ground_state": {"method": "r²SCAN+rVV10", "program": "our DFT code", "energy_above_hull_meV_per_atom": 94, "magnetic_order": "none"}, "notes_on_the_results": {"notes": ["The basins leave out 2% of the cell, where the density is under 0.001 electrons per bohr³."]}, "run_times": {"this_property": ["Our DFT code, r²SCAN+rVV10 single point with Bader charges (6 atoms, 180 k-points): 24 s on 4 vCPUs (Intel Xeon)."]}}